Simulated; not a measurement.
{"formula": "Sc5Ni6Al", "space_group": "Immm", "property": "plasma frequency and Fermi velocity", "method": {"name": "r²SCAN", "program": "The DFT code and BoltzTraP2 26.3.1", "known_error": "In our tests on 28 metals, its plasma frequencies missed the measured ones by 13% in the median and were mostly too high, most of all in the magnets Fe and FeSn, at 1.7 and 2.6 times the measured."}, "notes": ["BoltzTraP2 interpolated the bands from 4098 irreducible k-points. The sums over the Fermi surface are at 300 K, without spin–orbit coupling. The plasma frequency is Drude's, unscreened. All electrons are taken to have one mean free path λ, which isn't calculated. Correlations that make electrons heavier are left out."], "values": {"plasma_frequency_eV": 4.67, "rms_fermi_velocity_1e5_m_per_s": 4.51, "resistivity_times_mean_free_path_1e-16_ohm_m2": 10.7, "lowest_plasma_frequency_eV": 4.09, "highest_plasma_frequency_eV": 5.41, "resistivity_times_mean_free_path_along_best_axis_1e-16_ohm_m2": 8.3, "resistivity_times_mean_free_path_along_worst_axis_1e-16_ohm_m2": 13.3}, "structure": {"cell": {"a": 4.381, "b": 6.196, "c": 13.185}, "sites": [["Sc", "2a", 0, 0, 0], ["Sc", "4i", 0, 0, 0.3379], ["Sc", "4j", 0.5, 0, 0.1686], ["Ni", "4h", 0, 0.2454, 0.5], ["Ni", "8l", 0, 0.2555, 0.1616], ["Al", "2d", 0.5, 0, 0.5]], "relaxed_in": "r²SCAN", "starting_structure": "a calculated one from the Alexandria database"}, "ground_state": {"method": "r²SCAN", "program": "dft", "energy_above_hull_meV_per_atom": 45, "magnetic_order": "none"}, "notes_on_the_results": {"notes": ["The plasma frequency is 5.41 eV along b, 4.41 along a and 4.09 along c, with a root mean square of 4.67. On their own k-mesh, these sums have 0.61 states per eV and atom at the Fermi level.", "The resistivity times λ is 8.30 × 10⁻¹⁶ Ω m² along b, 11.9 along a and 13.3 along c, with a harmonic mean of 10.7."]}, "run_times": {"this_property": ["r²SCAN single point with band energies, 14 runs (12 atoms, 243 k-points): from 9 s (bands at 77 k-points) to 27 s (bands at 819 k-points) on 16 vCPUs (AMD EPYC), summing to 5.0 min.", "BoltzTraP2, band interpolation and Boltzmann transport, 4 runs (12 atoms, 8 bands): from 4 s (77 irreducible k-points) to 11 s (1,331 irreducible k-points) on 4 vCPUs (AMD EPYC), summing to 25 s.", "BoltzTraP2, band interpolation and Boltzmann transport (12 atoms, 8 bands, 4,098 irreducible k-points): 54 s on 32 vCPUs (AMD EPYC).", "Together these used 1.8 vCPU-hours."]}}